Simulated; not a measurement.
{"formula": "LiBa2Al(CN2)4", "space_group": "P2_12_12_1", "property": "effective masses", "method": {"name": "r²SCAN without spin–orbit coupling or phonons, as the bare bands' conductivity masses, averaged over each edge's carriers at 300 K", "program": "The DFT code and BoltzTraP2 26.3.1", "known_error": "We have no test on bands as narrow as its holes', whose masses depend strongly on the functional, and whose real carriers often hop as small polarons, while in our tests the electrons' masses of 12 semiconductors were 8% off HSE06's."}, "notes": ["A carrier's mass is the harmonic mean over directions.", "The distance to the next band is the least at one k-point, among the states within 0.1 eV of the edge.", "Coordinates of k are in the reciprocal axes of the conventional cell.", "The remaining notes are on the crystal's structure and ground state.", "The gap in r²SCAN is typically 20 to 30% too narrow, by our tests."], "structure": {"cell": {"a": 6.89, "b": 11.814, "c": 11.886}, "sites": [["Li", "4a", 0.034, 0.1261, 0.1696], ["Ba", "4a", 0.2055, 0.8773, 0.4134], ["Ba", "4a", 0.2139, 0.3794, 0.5936], ["Al", "4a", 0.0274, 0.6222, 0.8331], ["C", "4a", 0.1606, 0.4182, 0.8768], ["C", "4a", 0.1597, 0.9236, 0.1107], ["C", "4a", 0.2206, 0.672, 0.6417], ["C", "4a", 0.2344, 0.1802, 0.3645], ["N", "4a", 0.0593, 0.989, 0.0589], ["N", "4a", 0.0744, 0.4978, 0.9246], ["N", "4a", 0.1081, 0.6014, 0.6857], ["N", "4a", 0.1209, 0.1071, 0.3377], ["N", "4a", 0.1459, 0.7471, 0.8958], ["N", "4a", 0.169, 0.2624, 0.0978], ["N", "4a", 0.2378, 0.1438, 0.6656], ["N", "4a", 0.2425, 0.3418, 0.8296]], "relaxed_in": "r²SCAN", "starting_structure": "a calculated one from the Materials Project"}, "values": {"electron_mass_mₑ": 2.2, "electron_masses_by_direction_mₑ": {"along a": 1.3, "along b": 1.9, "along c": 11}, "electron_density_of_states_mass_mₑ": 2.8, "effective_density_of_conduction_states_at_300_K_per_cm3": 1.2e+20, "conduction_bottom_at": "Γ", "distance_to_the_next_conduction_band_eV": 0.0, "hole_mass_mₑ": 3.4, "hole_masses_by_direction_mₑ": {"along a": 2.1, "along b": 2.8, "along c": 25}, "hole_density_of_states_mass_mₑ": 5.6, "effective_density_of_valence_states_at_300_K_per_cm3": 3.3e+20, "valence_top_at": "near k = (0.44, 0.04, 0.03)", "distance_to_the_next_valence_band_eV": 0.0}, "ground_state": {"method": "r²SCAN", "program": "dft", "energy_above_hull_meV_per_atom": 0, "magnetic_order": "none"}, "run_times": {"this_property": ["r²SCAN single point with band energies, 7 runs (64 atoms, 12 k-points): from 14 s (bands at 1 k-point) to 4.1 min (bands at 320 k-points) on 16 vCPUs (AMD EPYC), summing to 14 min.", "BoltzTraP2, band interpolation and Boltzmann transport (64 atoms, 20 bands, 399 irreducible k-points): 7 s on 4 vCPUs (AMD EPYC).", "Together these used 3.9 vCPU-hours."]}}